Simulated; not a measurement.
{"formula": "Mn7Pd9", "space_group": "I4/mmm", "property": "orbital make-up of the electronic states", "method": {"name": "r²SCAN, with Löwdin's projections of the states", "program": "our DFT code", "known_error": "In our tests on 61 crystals, our DFT code and VASP agreed within 0.05 eV on a centre and 1 point on a share nine times in ten, but another choice of orbitals often changes a share by 10 to 60% of itself, and typically moves a centre by 0.1 eV, or by 0.3 for an early metal's d and 0.7 for a metal's p."}, "notes": ["Our DFT code projects the states on free atoms' orbitals, made orthogonal by Löwdin's method, and our own script averages over energy, so counts and shares are approximate.", "A shell's centre is the mean energy of the middle 80% of its filled states, over all its element's atoms, and its marks are the means around their 10% and 90% points. Its count includes its share of the bonds, so a formally empty shell has one too.", "Energies are from the Fermi level, and states are counted down to −12 eV. A shell may have gaps between its marks, so its centre is a mean and needn't be a level. Weight in a distant band can pull a mark far out, and the centre too.", "Densities of states are of both spins, and are converged to about 5%, except beside narrow peaks and in dips. Those at the Fermi level are averaged over about 0.1 eV, so beside a steep edge they take in its tail.", "The remaining notes are on the crystal's structure and ground state.", "r²SCAN can give a metal moments that are too large, or that the real one lacks, and can choose the wrong order.", "r²SCAN's large moments on Mn made several metals' volumes over 5% too large in our tests."], "caution": "Some of these results are doubtful; see the notes after them.", "structure": {"cell": {"a": 8.02, "c": 7.348}, "sites": [["Mn", "2a", 0, 0, 0], ["Mn", "4c", 0, 0.5, 0], ["Mn", "8h", 0.2588, 0.2588, 0], ["Pd", "2b", 0, 0, 0.5], ["Pd", "16n", 0, 0.2517, 0.24]], "relaxed_in": "r²SCAN", "starting_structure": "a calculated one from the Materials Cloud three-dimensional crystals database, as copied in the data set Massive Atomic Diversity"}, "values": {"filled_shells": {"Mn 3d": {"electrons_per_atom": 5.4, "centre_eV": -3.27, "lower_mark_eV": -4.8, "upper_mark_eV": -1.4}, "Pd 4d": {"electrons_per_atom": 9.4, "centre_eV": -3.01, "lower_mark_eV": -4.9, "upper_mark_eV": -1.2}}, "states_at_the_fermi_level_per_eV_per_atom": 0.25, "mean_states_per_eV_per_atom_in_ranges_from_the_fermi_level": {"−1.5 to 0 eV": 0.84, "−0.3 to 0 eV": 0.32, "0 to 0.3 eV": 0.17, "0 to 1.5 eV": 0.36}, "shares_at_the_fermi_level_percent": {"Mn 3d": 27, "Pd 4d": 23, "the rest": 50}, "states_at_the_fermi_level_per_eV_per_atom_of_its_element": {"Mn 3d": 0.15, "Pd 4d": 0.1}}, "ground_state": {"method": "r²SCAN", "program": "our DFT code", "energy_above_hull_meV_per_atom": 0, "magnetic_order": "ferrimagnetic"}, "notes_on_the_results": {"notes": ["Within 1.5 eV of the Fermi level the density of states, per eV and atom and averaged over about 0.1 eV, is highest (1.52) at the upper end of that range. Within 1.5 eV of the Fermi level it is lowest (0.12) at +0.45 eV.", "The rest of the states lies in shells that aren't named, such as most elements' outer s, or in no orbital, as between the atoms. At the Fermi level it is so large that the named shells are a poor description. Most metals' empty p shells aren't projected on, so their neighbours' counts and shares take in part of that weight."]}, "run_times": {"this_property": ["Our DFT code, r²SCAN single point with density of states (16 atoms, 7×7×7 k-mesh, 12×12×12 k-mesh for the density of states, spin-polarised): 86 s on 16 vCPUs (AMD EPYC)."]}}